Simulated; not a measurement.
{"formula": "Ba2CaTaO6", "space_group": "C2/m", "property": "orbital make-up of the electronic states", "method": {"name": "r²SCAN, with Löwdin's projections of the states", "program": "our DFT code", "known_error": "In our tests on 61 crystals, our DFT code and VASP agreed within 0.05 eV on a centre and 1 point on a share nine times in ten, but another choice of orbitals often changes a share by 10 to 60% of itself, and typically moves a centre by 0.1 eV, or by 0.3 for an early metal's d and 0.7 for a metal's p."}, "notes": ["Our DFT code projects the states on free atoms' orbitals, made orthogonal by Löwdin's method, and our own script averages over energy, so counts and shares are approximate.", "A shell's centre is the mean energy of the middle 80% of its filled states, over all its element's atoms, and its marks are the means around their 10% and 90% points. Its count includes its share of the bonds, so a formally empty shell has one too.", "What a shell has below the lowest energy that is counted, as in the 2s bands of N, O and F, is left out, so its count can be short.", "Energies are from the Fermi level, and states are counted down to −12 eV, or −17 for Ba 5p. A shell may have gaps between its marks, so its centre is a mean and needn't be a level. Weight in a distant band can pull a mark far out, and the centre too.", "Densities of states are of both spins, and are converged to about 5%, except beside narrow peaks and in dips. Those at the Fermi level are averaged over about 0.1 eV, so beside a steep edge they take in its tail.", "The rest of the states lies in shells that aren't named, such as most elements' outer s, or in no orbital, as between the atoms. Most metals' empty p shells aren't projected on, so their neighbours' counts and shares take in part of that weight.", "The empty d shells of Ba and Ca are projected on for the shares, and not for the counts.", "The d shells of Ba and Ca are wide enough to take in part of the neighbours' states, so their weight at the Fermi level can be too high.", "These states are calculated without spin–orbit coupling, which would split Ba 5p and Ta 5d.", "The remaining notes are on the crystal's structure and ground state.", "Without a U, r²SCAN can turn an insulating oxide or halide with moments into a metal.", "r²SCAN can give a metal moments that are too large, or that the real one lacks, and can choose the wrong order."], "structure": {"cell": {"a": 10.407, "b": 5.999, "c": 6.043, "beta": 125.37}, "sites": [["Ba", "4i", 0.2496, 0, 0.7477], ["Ca", "2a", 0, 0, 0], ["Ta", "2d", 0, 0.5, 0.5], ["O", "4i", 0.2684, 0, 0.2213], ["O", "8j", 0.0246, 0.2668, 0.2938]], "relaxed_in": "r²SCAN", "starting_structure": "a calculated one from the Open Quantum Materials Database"}, "values": {"filled_shells": {"Ba 5p": {"electrons_per_atom": 5.9, "centre_eV": -10.61, "lower_mark_eV": -10.8, "upper_mark_eV": -10.1}, "Ta 5d": {"electrons_per_atom": 2.4, "centre_eV": -3.05, "lower_mark_eV": -3.6, "upper_mark_eV": -2.6}, "O 2p": {"electrons_per_atom": 5.1, "centre_eV": -1.6, "lower_mark_eV": -3.3, "upper_mark_eV": -0.4}}, "states_at_the_fermi_level_per_eV_per_atom": 0.57, "mean_states_per_eV_per_atom_in_ranges_from_the_fermi_level": {"−1.5 to 0 eV": 1.09, "−0.3 to 0 eV": 0.67, "0 to 0.3 eV": 0.33, "0 to 1.5 eV": 0.066}, "shares_at_the_fermi_level_percent": {"O 2p": 95, "Ba 5d": 2, "the rest": 2}, "states_at_the_fermi_level_per_eV_per_atom_of_its_element": {"Ba 5d": 0.064, "Ca 3d": 0.023, "Ta 5d": 0.01, "O 2p": 0.9}}, "ground_state": {"method": "r²SCAN", "program": "our DFT code", "energy_above_hull_meV_per_atom": 81, "magnetic_order": "ferromagnetic"}, "notes_on_the_results": {"notes": ["Within 1.5 eV of the Fermi level the density of states, per eV and atom and averaged over about 0.1 eV, is highest (1.57) at −0.45 eV. It stays above half of that from −1.28 to −0.23 eV. Within 1.5 eV of the Fermi level it is lowest (0.000) at the upper end of that range."]}, "run_times": {"this_property": ["Our DFT code, r²SCAN single point with density of states, 2 runs (10 atoms, 7×7×7 k-mesh, 14×14×14 k-mesh for the density of states, spin-polarised): 77 to 91 s each on 16 vCPUs (AMD EPYC).", "Of these, the runs added for the analysis of the shells (methods run: r²SCAN) used 24 vCPU-minutes.", "Of these, the runs added for the analysis of the Fermi level (methods run: r²SCAN) used 21 vCPU-minutes.", "A calculation may also rest on runs that weren't added for it."]}}